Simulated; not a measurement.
{"formula": "Mn4As3", "space_group": "C2/m", "property": "surface energy and work function", "of": {"face": "(1 0 0)", "terminations": ["half a plane of Mn, with As at 0.55 Å beneath it as cut", "half a plane of Mn, with Mn at 0.75 Å and As at 1.21 Å beneath it as cut"]}, "method": {"name": "r²SCAN on a slab", "program": "dft", "known_error": "In our r²SCAN tests on four faces of Fe and Ni, work functions were 0.25 to 1.0 eV too low, and Fe's mean surface energy matched measurement; other magnets' are untested."}, "notes": ["The slab was started in the crystal's magnetic order, and no other was tried at the face.", "The surface stress is rough: in our test on one face of a metal, it went from 0.8 to 1.9 N/m with the mesh and the thickness.", "The moments are sizes, for each element's outermost atoms, however deep those lie. Each is within a sphere whose radius is about 0.4 of its atom's shortest bond, so a change in that bond at the face changes the value by that alone.", "The cut leaves half of one plane on each side, and a face that ends in a whole plane can have very different values.", "The cut breaks 22.7 Mn–As (2.54 to 2.74 Å) and 9.9 Mn–Mn (2.89 to 3.20 Å) bonds per nm², for the two new faces together.", "The slab's two sides differ, so its energy and stress are their means, and any pair of numbers is in the order of the terminations.", "The slab is bare and stoichiometric. A learned potential (PET-OMat) chose its cut and starting positions, from which r²SCAN relaxed it, with its middle held. A reconstruction may have been missed, and no other thickness was tried.", "The remaining notes are on the crystal's structure and ground state.", "A non-collinear magnetic order, of which none was calculated, may be lower.", "r²SCAN can give a metal moments that are too large, or that the real one lacks, and can choose the wrong order.", "r²SCAN's large moments on Mn made several metals' volumes over 5% too large in our tests."], "caution": "The crystal's structure or ground state is in some doubt; see the notes after the results.", "structure": {"cell": {"a": 13.679, "b": 3.69, "c": 9.554, "beta": 100.82}, "sites": [["Mn", "2a", 0, 0, 0], ["Mn", "2c", 0, 0, 0.5], ["Mn", "4i", 0.2221, 0, 0.1621], ["Mn", "4i", 0.3455, 0, 0.5526], ["Mn", "4i", 0.4343, 0, 0.2703], ["As", "4i", 0.0666, 0, 0.2762], ["As", "4i", 0.1843, 0, 0.6515], ["As", "4i", 0.3628, 0, 0.011]], "relaxed_in": "r²SCAN", "starting_structure": "a calculated one from the Materials Project", "slab": {"atoms": 56, "thickness_A": 13.4, "surface_cell": {"a": 3.69, "b": 19.11, "gamma": 90.0}}}, "values": {"mean_surface_energy_J_per_m2": 1.19, "work_function_eV": [4.4, 3.48], "mean_tensile_surface_stress_averaged_over_directions_N_per_m": -0.2, "outer_atoms_move_out_from_slab_middle_A": [{"Mn": -0.26}, {"Mn": -0.14}], "moment_within_spheres_of_topmost_atoms_μB": [{"Mn": 3.97}, {"Mn": 4.17}], "their_moment_within_spheres_in_the_crystal_μB": [{"Mn": 3.86}, {"Mn": 3.86}]}, "ground_state": {"method": "r²SCAN", "program": "dft", "energy_above_hull_meV_per_atom": 0, "magnetic_order": "antiferromagnetic", "kind_of_order_is_decided_in_this_method": false}, "notes_on_the_results": {"notes": ["Another cut of this face gives 1.11 J/m², as the mean of its two sides.", "The remaining notes are on the crystal's structure and ground state.", "Learned potentials relaxed some other structures of this formula and put them higher, and DFT didn't calculate them, so one may still be lower.", "The magnetic order is undecided, since the lowest states are too close to rank with confidence.", "In its magnetic order, a distortion shifts atoms by up to 0.04 Å, which is averaged out in the structure that is given."]}, "run_times": {"this_property": ["The learned potential PET-OMat, first guess at the structure, which DFT may not use (28 atoms): 12 s on 4 vCPUs (Intel Xeon).", "The learned potential PET-OMat, screening and relaxations of candidate slabs, 3 runs (at most 96 atoms): from 54 s (1 face) to 2.4 min (8 faces) on 16 vCPUs (AMD EPYC), summing to 4.9 min.", "r²SCAN relaxation in a fixed cell, 7 runs (spin-polarised, cell with vacuum): from 14 min (28 atoms, 60 k-points, 5 steps) to 2.0 h (56 atoms, 30 k-points, 5 steps) on 16 vCPUs, summing to 10 h.", "r²SCAN single point, 9 runs (spin-polarised): from 8.3 min (28 atoms, 480 k-points) to 46 min (56 atoms, 64 k-points, cell with vacuum) on 32 vCPUs, summing to 3.4 h.", "r²SCAN single point, 2 runs (spin-polarised, cell with vacuum): 8.9 min (28 atoms, 120 k-points) and 89 min (56 atoms, 45 k-points) on 16 vCPUs.", "Together these used 296 vCPU-hours.", "These runs were for 7 cuts of its faces together."]}}